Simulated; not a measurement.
{"formula": "Na3Pa2ZrSe6", "space_group": "C2/m", "property": "band gap", "method": {"name": "HSE06, without phonons or spin–orbit coupling", "program": "dft", "known_error": "In our tests HSE06 left no gap in two magnets that are measured to have one of about 1 eV or more."}, "notes": ["The calculation keeps the crystal's symmetry, so it could miss a gap that needs orbitals or charges to order, or atoms to pair.", "The remaining notes are on the crystal's structure and ground state.", "Few compounds of Pa have been made, so a missing competing phase is likelier than usual.", "A partly filled 5f shell has several states in r²SCAN, and a calculation can end in one that is up to 0.1 eV per atom above the lowest, with another gap and another ranking of the magnetic orders. In our tests, r²SCAN's volumes for metals with moments on uranium, plutonium or americium ran from 6% too small to 15% too large.", "The ground state's moments on protactinium are the spins alone, without the orbital moments that spin–orbit coupling brings. The real moments on protactinium, and their order, may be quite different, and in many such metals they vanish.", "DFT can miss strong correlation in the 5f bands of protactinium, so the real states at the Fermi level may be quite different.", "r²SCAN can give a metal moments that are too large, or that the real one lacks, and can choose the wrong order."], "caution": "Some of these results are doubtful; see the notes after them.", "structure": {"cell": {"a": 18.382, "b": 4.021, "c": 8.534, "beta": 107.95}, "sites": [["Na", "2a", 0, 0, 0], ["Na", "4i", 0.3326, 0, 0.6685], ["Pa", "4i", 0.3363, 0, 0.1754], ["Zr", "2c", 0, 0, 0.5], ["Se", "4i", 0.1596, 0, 0.5791], ["Se", "4i", 0.1686, 0, 0.0767], ["Se", "4i", 0.5, 0, 0.7285]], "relaxed_in": "r²SCAN", "starting_structure": "a calculated one from the Alexandria database"}, "values": {"band_gap_eV": 0.0}, "ground_state": {"method": "r²SCAN", "program": "dft", "energy_above_hull_meV_per_atom": 52, "band_gap_eV": 0.0, "band_gap_with_spin_orbit_eV": 0.0, "magnetic_order": "antiferromagnetic"}, "notes_on_the_results": {"notes": ["HSE06's state is the lower of two that were found with the d or f orbitals filled differently, by 7 meV per atom."]}, "run_times": {"this_property": ["HSE06 single point with band energies, 2 runs (24 atoms, 24 k-points, bands at 8 k-points, spin-polarised): 22 to 43 min each on 32 vCPUs.", "PBEsol+U single point, 3 runs (24 atoms, 5 k-points, spin-polarised): 47 to 55 s each on 4 vCPUs (Intel Xeon), summing to 2.6 min.", "PBEsol+U single point (24 atoms, 5 k-points, spin-polarised): 82 s on 16 vCPUs (Intel Xeon).", "PBEsol+U search for the lowest filling of the orbitals (24 atoms, 5 k-points, spin-polarised, light settings): 4.7 min on 4 vCPUs (Intel Xeon).", "Together these used 36 vCPU-hours."]}}